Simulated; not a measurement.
{"formula": "Ba2GaO3F", "space_group": "P4/nmm", "property": "spin–orbit splittings at the band edges", "method": {"name": "r²SCAN with spin–orbit coupling", "program": "dft", "known_error": "In our tests on 11 semiconductors with no atom heavier than tellurium, r²SCAN's split-off energies were typically 5% under the measured ones (in Carrier and Wei, arXiv:cond-mat/0403409), while its gaps are usually too narrow, and its spin splittings have had only one test against measurement (Sakano et al., arXiv:1205.3005)."}, "notes": ["The bands, and so the gap, were made self-consistent with spin–orbit coupling, with no atom moved.", "The crystal has an inversion, which with time reversal keeps every level twofold, so no band's spins are split.", "The remaining notes are on the crystal's structure and ground state.", "The gap in r²SCAN is typically 20 to 30% too narrow, by our tests."], "values": {"r²SCAN_gap_without_the_coupling_eV": 2.76, "r²SCAN_gap_with_the_coupling_eV": 2.76, "valence_top_at": "M", "conduction_bottom_at": "Γ", "valence_spin_splitting_meV": 0, "valence_spin_splitting_coefficient_α_eV_Å": 0, "conduction_spin_splitting_meV": 0, "conduction_spin_splitting_coefficient_α_eV_Å": 0}, "structure": {"origin_choice": 2, "cell": {"a": 3.933, "c": 14.173}, "sites": [["Ba", "2c", 0.25, 0.25, 0.1031], ["Ba", "2c", 0.25, 0.25, 0.3775], ["Ga", "2c", 0.25, 0.25, 0.7762], ["O", "2c", 0.25, 0.25, 0.9095], ["O", "4f", 0.75, 0.25, 0.2497], ["F", "2c", 0.25, 0.25, 0.5725]], "relaxed_in": "r²SCAN", "starting_structure": "a calculated one from the Open Quantum Materials Database"}, "ground_state": {"method": "r²SCAN", "program": "dft", "energy_above_hull_meV_per_atom": 42, "magnetic_order": "none"}, "notes_on_the_results": {"notes": ["Without the coupling, neither edge is a threefold level that lies clear of the other bands, so no split-off energy is given."]}, "run_times": {"this_property": ["r²SCAN+SOC single point with band energies (14 atoms, 50 k-points, with a search for the band edges over many further k-points): 17 s on 16 vCPUs (AMD EPYC)."]}}